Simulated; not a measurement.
{"formula": "RhAuBi6", "space_group": "C2/m", "property": "orbital make-up of the electronic states", "method": {"name": "r²SCAN+rVV10, with Löwdin's projections of the states", "program": "our DFT code", "known_error": "In our tests on 61 crystals, our DFT code and VASP agreed within 0.05 eV on a centre and 1 point on a share nine times in ten, but another choice of orbitals often changes a share by 10 to 60% of itself, and typically moves a centre by 0.1 eV, or by 0.3 for an early metal's d and 0.7 for a metal's p."}, "notes": ["Our DFT code projects the states on free atoms' orbitals, made orthogonal by Löwdin's method, and our own script averages over energy, so counts and shares are approximate.", "A shell's centre is the mean energy of the middle 80% of its filled states, over all its element's atoms, and its marks are the means around their 10% and 90% points. Its count includes its share of the bonds, so a formally empty shell has one too.", "Energies are from the Fermi level, and states are counted down to −12 eV, or −17 for Bi 6s and Bi 6p. A shell may have gaps between its marks, so its centre is a mean and needn't be a level. Weight in a distant band can pull a mark far out, and the centre too.", "Densities of states are of both spins, and are converged to about 5%, except beside narrow peaks and in dips. Those at the Fermi level are averaged over about 0.1 eV, so beside a steep edge they take in its tail.", "The rest of the states lies in shells that aren't named, such as most elements' outer s, or in no orbital, as between the atoms. Most metals' empty p shells aren't projected on, so their neighbours' counts and shares take in part of that weight.", "These states are calculated without spin–orbit coupling, which would split Au 5d and Bi 6p."], "structure": {"cell": {"a": 13.9, "b": 9.834, "c": 9.889, "beta": 134.51}, "sites": [["Rh", "4e", 0.25, 0.25, 0], ["Au", "4f", 0.25, 0.25, 0.5], ["Bi", "4i", 0.1455, 0, 0.3007], ["Bi", "4i", 0.1742, 0, 0.0172], ["Bi", "8j", 0.0077, 0.3432, 0.8487], ["Bi", "8j", 0.156, 0.1598, 0.6654]], "relaxed_in": "r²SCAN+rVV10", "starting_structure": "a calculated one from the Alexandria database"}, "values": {"filled_shells": {"Rh 4d": {"electrons_per_atom": 8.5, "centre_eV": -2.62, "lower_mark_eV": -4.1, "upper_mark_eV": -1.2}, "Au 5d": {"electrons_per_atom": 9.6, "centre_eV": -5.23, "lower_mark_eV": -5.8, "upper_mark_eV": -4.0}, "Bi 6s": {"electrons_per_atom": 1.8, "centre_eV": -11.09, "lower_mark_eV": -12.6, "upper_mark_eV": -6.6}, "Bi 6p": {"electrons_per_atom": 3.1, "centre_eV": -2.92, "lower_mark_eV": -6.6, "upper_mark_eV": -0.8}}, "states_at_the_fermi_level_per_eV_per_atom": 0.53, "mean_states_per_eV_per_atom_in_ranges_from_the_fermi_level": {"−1.5 to 0 eV": 0.52, "−0.3 to 0 eV": 0.48, "0 to 0.3 eV": 0.52, "0 to 1.5 eV": 0.44}, "shares_at_the_fermi_level_percent": {"Bi 6p": 64, "Rh 4d": 16, "Bi 6s": 11, "Au 5d": 5, "the rest": 5}, "states_at_the_fermi_level_per_eV_per_atom_of_its_element": {"Rh 4d": 0.66, "Au 5d": 0.19, "Bi 6s": 0.076, "Bi 6p": 0.45}}, "ground_state": {"method": "r²SCAN+rVV10", "program": "our DFT code", "energy_above_hull_meV_per_atom": 52, "magnetic_order": "none"}, "notes_on_the_results": {"notes": ["Within 1.5 eV of the Fermi level the density of states, per eV and atom and averaged over about 0.1 eV, is highest (0.90) at the lower end of that range. Within 1.5 eV of the Fermi level it is lowest (0.22) at −0.55 eV."]}, "run_times": {"this_property": ["Our DFT code, r²SCAN+rVV10 single point with density of states (16 atoms, 5×5×5 k-mesh, 10×10×10 k-mesh for the density of states): 4.8 min on 16 vCPUs (Intel Xeon)."]}}